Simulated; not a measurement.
{"formula": "Pt5Cu2Ge", "space_group": "Pbam", "property": "orbital make-up of the electronic states", "method": {"name": "r²SCAN, with Löwdin's projections of the states", "program": "our DFT code", "known_error": "In our tests on 61 crystals, our DFT code and VASP agreed within 0.05 eV on a centre and 1 point on a share nine times in ten, but another choice of orbitals often changes a share by 10 to 60% of itself, and typically moves a centre by 0.1 eV, or by 0.3 for an early metal's d and 0.7 for a metal's p."}, "notes": ["Our DFT code projects the states on free atoms' orbitals, made orthogonal by Löwdin's method, and our own script averages over energy, so counts and shares are approximate.", "A shell's centre is the mean energy of the middle 80% of its filled states, over all its element's atoms, and its marks are the means around their 10% and 90% points. Its count includes its share of the bonds, so a formally empty shell has one too.", "Energies are from the Fermi level, and states are counted down to −12 eV, or −17 for Ge 4s and Ge 4p. A shell may have gaps between its marks, so its centre is a mean and needn't be a level. Weight in a distant band can pull a mark far out, and the centre too.", "Densities of states are of both spins, and are converged to about 5%, except beside narrow peaks and in dips. Those at the Fermi level are averaged over about 0.1 eV, so beside a steep edge they take in its tail.", "The rest of the states lies in shells that aren't named, such as most elements' outer s, or in no orbital, as between the atoms. Most metals' empty p shells aren't projected on, so their neighbours' counts and shares take in part of that weight.", "These states are calculated without spin–orbit coupling, which would split Pt 5d."], "values": {"filled_shells": {"Pt 5d": {"electrons_per_atom": 9.1, "centre_eV": -3.33, "lower_mark_eV": -5.8, "upper_mark_eV": -0.8}, "Cu 3d": {"electrons_per_atom": 9.7, "centre_eV": -2.3, "lower_mark_eV": -4.2, "upper_mark_eV": -0.9}, "Ge 4s": {"electrons_per_atom": 1.4, "centre_eV": -10.01, "lower_mark_eV": -11.5, "upper_mark_eV": -2.9}, "Ge 4p": {"electrons_per_atom": 2.8, "centre_eV": -5.32, "lower_mark_eV": -7.6, "upper_mark_eV": -1.7}}, "states_at_the_fermi_level_per_eV_per_atom": 0.65, "mean_states_per_eV_per_atom_in_ranges_from_the_fermi_level": {"−1.5 to 0 eV": 1.22, "−0.3 to 0 eV": 0.65, "0 to 0.3 eV": 0.49, "0 to 1.5 eV": 0.33}, "shares_at_the_fermi_level_percent": {"Pt 5d": 65, "Cu 3d": 14, "Ge 4p": 7, "Ge 4s": 1, "the rest": 13}, "states_at_the_fermi_level_per_eV_per_atom_of_its_element": {"Pt 5d": 0.68, "Cu 3d": 0.36, "Ge 4s": 0.071, "Ge 4p": 0.35}}, "structure": {"cell": {"a": 5.409, "b": 10.513, "c": 4.02}, "sites": [["Pt", "2a", 0, 0, 0], ["Pt", "4g", 0.067, 0.2626, 0], ["Pt", "4h", 0.1978, 0.6067, 0.5], ["Cu", "4h", 0.1811, 0.8598, 0.5], ["Ge", "2c", 0, 0.5, 0]], "relaxed_in": "r²SCAN", "starting_structure": "a calculated one from the Alexandria database"}, "ground_state": {"method": "r²SCAN", "program": "our DFT code", "energy_above_hull_meV_per_atom": 11, "magnetic_order": "none"}, "notes_on_the_results": {"notes": ["Within 1.5 eV of the Fermi level the density of states, per eV and atom and averaged over about 0.1 eV, is highest (1.82) at −0.90 eV. Within 1.5 eV of the Fermi level it is lowest (0.20) at +0.75 eV."]}, "run_times": {"this_property": ["Our DFT code, r²SCAN single point with density of states (16 atoms, 252 k-points, 1,344-point k-mesh for the density of states): 37 s on 16 vCPUs (AMD EPYC)."]}}